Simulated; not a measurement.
{"material": "AuGa₂ on AlP(001)", "family": "semiconductors under one contact", "design": {"semiconductor": "AlP", "face": "(001)", "contact": "AuGa2"}, "name": "AuGa₂ on AlP(001)", "semiconductor": "AlP", "semiconductor_face": "(001)", "contact": "AuGa2", "contact_structure": "fluorite type", "contact_space_group": "Fm-3m", "spin": "none, so any magnetic order is left out", "terminating_element": null, "segregated_element": null, "method": "Periodic cells of alternating semiconductor and contact, each with two interfaces and its own orientation of the contact, which takes the strain. The learned potential PET-MAD chose each cell's endings and arrangement. Our DFT code then relaxed all but the semiconductor's middle in r²SCAN (with that build's own PAW datasets, at 480 eV). That build's own runs of the bulk crystals set its energies and levels against tables of the crystals' lattices, energies of formation and HSE06 band edges. Those tables and the comparison with measurements were made beforehand, with older builds of our DFT code. The potential searched the cell twice, on slabs with 6 and with 12 Å of the contact, and the first structure was kept unless the second was over 0.02 J/m² lower by that potential. A barrier joins r²SCAN's Fermi level to the bulk's HSE06 band edges through the electrostatic potential in that middle, with spin–orbit coupling in the valence edge. It and the interface energy are means of the cell's two interfaces. The interface energy is against the bulk semiconductor and the strained contact, whose strain energy is the learned potential's, at the chemical potentials given, which are in the middle of any range that is left free, and against the pure element for any added atoms. That with no reservoir has each cell at the potentials that favour it least, of those that the two crystals allow. A relaxation has settled once its forces are under 0.12 eV/Å and the next step promises under 0.03 eV, or once they are under 0.35 eV/Å and two steps have gained under 0.03 eV.", "check_against_measurements": {"summary": "The calculated electron barriers were compared with 84 published values, for cleanly laid metals and a few silicides on 16 semiconductors, and their difference between two semiconductors under one contact was 0.42 eV off (root mean square), or 0.38 eV without two partly finished cases. Diamond, SiC, GaN and ZnO were then set aside, as their barriers had been 0.6 to 1.2 eV off in separate checks of changing the contact, and on the other eleven it was 0.30 eV off, against 0.58 eV for predicting none, with barriers that were 0.16 eV too low on average, and nearly 0.4 eV on ZnS, ZnTe and CdTe. The difference between two contacts on one III–V crystal was worse than predicting none, and so was that between two nitrides or other such compounds on Si or Ge. On Ge, counting a later comparison, six of the seven contacts that were calculated under 0.35 eV measure 0.49 to 0.60. The ordered alloys, InAs, GaSb, AlSb, AlP, BP, BAs, BeTe, CdSe, the polar faces of CdS, compound contacts on any of these but Si and Ge, hole barriers, interface energies and the effect of changing the face are unchecked.", "properties": {"electron barrier": {"bar": "missed, with an error in a change of 0.42 eV, against a bar of 0.40 and 1.50 for predicting no change, once two partly finished cases are counted", "least_change_taken_as_resolved": "0.45 eV"}}, "failed": {"a barrier's change between two contacts on one III–V crystal": "an error in a change of 0.22 eV, against a bar of 0.40 and 0.17 for predicting no change", "a barrier's change between two nitrides or other such compounds on Si or Ge": "an error in a change of 0.36 eV, against a bar of 0.40 and 0.26 for predicting no change"}}, "notes": ["with one cell, the barrier is that of the arrangement found, and another search could give a different one", "every interface is clean and at 0 K; the search lets the outer 3 to 4 Å of each crystal mix, which for a reactive metal can take up most or all of the contact, as that may be only 11 Å thick", "the search is short and can miss the lowest arrangement, and the barriers have no image lowering or band bending", "the k-mesh is shifted to leave out the zone's centre, so states at a band's very edge aren't sampled; a negative barrier means that the Fermi level lies in the band, and its size is rough", "VASP supplied the band edges' small steps from the k-mesh to the true extrema, and the spin–orbit shift"], "caution": "Some of these results are doubtful; see the notes after them.", "electron_barrier_eV": 1.06, "hole_barrier_eV": 1.2, "hse06_band_gap_eV": 2.26, "interface_energy_J_per_m2": 0.77, "interface_energy_with_no_reservoir_J_per_m2": 1.24, "values_are": "means over the cells", "cells_without_a_result": 0, "barrier_standard_error_eV": 0.14, "barrier_standard_error_is": "from the 0.14 eV by which such a contact's cells usually scatter", "chemical_potentials_against_the_elements_eV": {"Al": -0.75, "P": -0.75, "Au": -0.34, "Ga": -0.17}, "cells": [{"contact_face": "(100)", "contact_strains_percent": [0.3, 0.3], "area_angstrom2": 74.9, "formula": "Al40Au16Ga36P45", "electron_barrier_eV": 1.06, "hole_barrier_eV": 1.2, "interface_energy_J_per_m2": 0.77, "k_mesh": [4, 4, 1], "largest_force_eV_per_angstrom": 0.054, "relaxation_settled": true, "thickest_mixed_layer_angstrom": 0.0, "contact_atoms": 52, "contact_atoms_over_3.6_angstrom_from_the_semiconductors": 36, "structure_from_the_learned_potential": {"lattice_angstrom": [[3.869, 7.738, 0.0], [-7.738, 3.869, 0.0], [0.006, -4.858, 36.915]], "species": ["Ga", "Ga", "Ga", "Ga", "Ga", "Ga", "Ga", "Ga", "Au", "Au", "Au", "Au", "Ga", "Ga", "Ga", "Ga", "Ga", "Ga", "Ga", "P", "P", "P", "P", "P", "Al", "Al", "Al", "Al", "Al", "P", "P", "P", "P", "P", "Al", "Al", "Al", "Al", "Al", "P", "P", "P", "P", "P", "Al", "Al", "Al", "Al", "Al", "P", "P", "P", "P", "P", "Al", "Al", "Al", "Al", "Al", "P", "P", "P", "P", "P", "Al", "Al", "Al", "Al", "Al", "P", "P", "P", "P", "P", "Al", "Al", "Al", "Al", "Al", "P", "P", "P", "P", "P", "Al", "Al", "Al", "Al", "Al", "P", "P", "P", "P", "P", "Al", "Al", "Al", "Al", "Al", "P", "P", "P", "P", "P", "Ga", "Ga", "Ga", "Ga", "Ga", "Au", "Au", "Au", "Au", "Ga", "Ga", "Ga", "Ga", "Ga", "Ga", "Ga", "Ga", "Au", "Au", "Au", "Au", "Ga", "Ga", "Ga", "Ga", "Ga", "Ga", "Ga", "Ga", "Au", "Au", "Au", "Au"], "cartesian_positions_angstrom": [[2.744, 6.436, -15.191], [-2.759, 5.196, -15.2], [-1.936, 1.948, -15.204], [-5.816, 3.896, -15.164], [-0.912, 8.863, -15.03], [0.881, 2.775, -15.022], [-3.866, 7.764, -15.014], [0.004, 5.806, -14.944], [-3.732, 3.174, -13.872], [-0.158, 0.718, -13.848], [1.869, 4.538, -13.447], [-1.869, 7.078, -13.461], [2.067, 6.991, -12.535], [-2.08, 4.626, -12.542], [-3.874, 7.738, -11.859], [0.17, 3.984, -11.608], [-0.19, 7.62, -11.603], [-4.564, 3.798, -11.518], [-7.046, 3.938, -11.508], [-3.876, 5.819, -10.358], [-3.861, 9.657, -10.354], [-0.046, 9.609, -10.292], [0.05, 2.001, -10.287], [0.002, 5.802, -10.092], [-1.934, 1.935, -8.967], [-1.955, 9.636, -8.902], [-5.777, 5.845, -8.9], [1.988, 5.825, -8.873], [-1.987, 5.784, -8.874], [-5.804, 3.871, -7.56], [-1.966, 3.839, -7.541], [1.964, 7.771, -7.542], [-5.778, 7.756, -7.511], [-1.96, 7.724, -7.513], [0.008, 7.739, -6.172], [-3.886, 3.862, -6.16], [-3.868, 7.739, -6.134], [0.016, 0.008, -6.161], [-0.009, 3.869, -6.171], [-0.0, 9.673, -4.788], [-3.869, 5.804, -4.788], [-3.869, 9.673, -4.788], [-0.0, 1.935, -4.788], [0.0, 5.804, -4.788], [1.935, 5.804, -3.42], [-1.935, 1.935, -3.42], [-1.935, 5.804, -3.42], [-1.935, 9.673, -3.42], [-5.804, 5.804, -3.42], [1.935, 7.738, -2.052], [-1.935, 3.869, -2.052], [-1.935, 7.738, -2.052], [-5.804, 3.869, -2.052], [1.935, 3.869, -2.052], [-3.869, 7.738, -0.684], [0.0, 0.0, -0.684], [0.0, 3.869, -0.684], [-0.0, 7.738, -0.684], [-3.869, 3.869, -0.684], [-3.869, 9.673, 0.684], [-0.0, 1.935, 0.684], [-0.0, 5.804, 0.684], [-3.869, 1.935, 0.684], [-3.869, 5.804, 0.684], [-1.935, 5.804, 2.052], [-1.935, 9.673, 2.052], [-5.804, 5.804, 2.052], [1.935, 5.804, 2.052], [-1.935, 1.935, 2.052], [-1.935, 7.738, 3.42], [-5.804, 3.869, 3.42], [1.935, 3.869, 3.42], [1.935, 7.738, 3.42], [-1.935, 3.869, 3.42], [0.0, 3.869, 4.788], [-0.0, 7.738, 4.788], [-3.869, 3.869, 4.788], [-3.869, 7.738, 4.788], [0.0, 0.0, 4.788], [-0.001, 5.804, 6.149], [-3.884, 1.939, 6.153], [-3.875, 5.802, 6.164], [-3.864, 9.674, 6.165], [0.015, 1.93, 6.154], [-1.935, 1.934, 7.493], [-1.932, 5.809, 7.524], [1.931, 5.797, 7.524], [-5.802, 5.786, 7.559], [-1.936, 9.689, 7.558], [-1.906, 3.856, 8.862], [1.903, 7.75, 8.862], [-1.931, 7.734, 8.91], [1.931, 3.872, 8.91], [-5.804, 3.868, 8.975], [-3.869, 7.738, 10.272], [0.009, 7.748, 10.277], [-0.01, 3.855, 10.275], [3.783, 7.764, 10.277], [-3.784, 3.844, 10.28], [-3.938, 9.683, 11.633], [-3.803, 5.795, 11.638], [-0.003, 5.8, 11.638], [0.018, 9.653, 11.669], [-0.02, 1.952, 11.669], [-1.985, 10.344, 12.835], [-5.757, 5.133, 12.836], [1.885, 5.412, 12.994], [-1.89, 6.201, 12.997], [-1.937, 1.947, 13.139], [1.493, 3.243, 14.431], [-2.622, 4.126, 14.462], [-1.483, 8.362, 14.429], [2.632, 7.492, 14.442], [-4.609, 5.529, 15.626], [-3.123, 9.955, 15.617], [-4.15, 2.598, 15.735], [0.274, 1.275, 15.739], [2.037, 5.284, 15.803], [-2.033, 6.336, 15.818], [-0.578, 3.812, 15.869], [0.595, 7.813, 15.864], [-1.928, 1.957, 17.242], [-5.807, 3.866, 17.3], [0.008, 5.805, 17.416], [-3.865, 7.761, 17.113], [-0.983, 3.85, 18.853], [-3.868, 2.901, 18.757], [-4.837, 5.846, 18.708], [-0.004, 0.971, 18.759], [1.0, 7.78, 18.804], [-1.993, 6.815, 18.79], [-2.904, 9.648, 18.754], [1.989, 4.8, 18.817], [2.949, 6.799, 20.286], [-0.966, 8.743, 20.298], [0.946, 2.841, 20.3], [-2.936, 4.835, 20.278]]}, "structure_relaxed_in_r2scan": {"lattice_angstrom": [[3.869, 7.738, 0.0], [-7.738, 3.869, 0.0], [0.001, -4.865, 36.958]], "species": ["Ga", "Ga", "Ga", "Ga", "Ga", "Ga", "Ga", "Ga", "Au", "Au", "Au", "Au", "Ga", "Ga", "Ga", "Ga", "Ga", "Ga", "Ga", "P", "P", "P", "P", "P", "Al", "Al", "Al", "Al", "Al", "P", "P", "P", "P", "P", "Al", "Al", "Al", "Al", "Al", "P", "P", "P", "P", "P", "Al", "Al", "Al", "Al", "Al", "P", "P", "P", "P", "P", "Al", "Al", "Al", "Al", "Al", "P", "P", "P", "P", "P", "Al", "Al", "Al", "Al", "Al", "P", "P", "P", "P", "P", "Al", "Al", "Al", "Al", "Al", "P", "P", "P", "P", "P", "Al", "Al", "Al", "Al", "Al", "P", "P", "P", "P", "P", "Al", "Al", "Al", "Al", "Al", "P", "P", "P", "P", "P", "Ga", "Ga", "Ga", "Ga", "Ga", "Au", "Au", "Au", "Au", "Ga", "Ga", "Ga", "Ga", "Ga", "Ga", "Ga", "Ga", "Au", "Au", "Au", "Au", "Ga", "Ga", "Ga", "Ga", "Ga", "Ga", "Ga", "Ga", "Au", "Au", "Au", "Au"], "cartesian_positions_angstrom": [[2.75, 6.427, -15.221], [-2.766, 5.21, -15.229], [-1.935, 1.943, -15.227], [-5.823, 3.891, -15.171], [-0.922, 8.864, -15.087], [0.899, 2.765, -15.081], [-3.863, 7.769, -15.027], [0.001, 5.815, -14.94], [-3.721, 3.16, -13.873], [-0.17, 0.733, -13.842], [1.874, 4.526, -13.45], [-1.876, 7.095, -13.46], [2.079, 7.01, -12.523], [-2.081, 4.61, -12.547], [-3.877, 7.736, -11.825], [0.166, 3.982, -11.6], [-0.181, 7.63, -11.602], [-4.559, 3.803, -11.522], [-7.04, 3.932, -11.518], [-3.874, 5.819, -10.346], [-3.858, 9.656, -10.344], [-0.044, 9.608, -10.286], [0.046, 2.001, -10.285], [0.002, 5.806, -10.096], [-1.933, 1.935, -8.962], [-1.947, 9.63, -8.89], [-5.788, 5.845, -8.892], [1.991, 5.822, -8.868], [-1.987, 5.788, -8.868], [-5.803, 3.87, -7.558], [-1.962, 3.84, -7.538], [1.964, 7.769, -7.537], [-5.782, 7.755, -7.505], [-1.954, 7.722, -7.503], [0.011, 7.738, -6.168], [-3.884, 3.862, -6.161], [-3.868, 7.739, -6.132], [0.017, 0.007, -6.161], [-0.009, 3.869, -6.169], [0.0, 9.673, -4.788], [-3.869, 5.804, -4.788], [-3.869, 9.673, -4.788], [0.0, 1.935, -4.788], [0.0, 5.804, -4.788], [1.935, 5.804, -3.42], [-1.935, 1.935, -3.42], [-1.935, 5.804, -3.42], [-1.935, 9.673, -3.42], [-5.804, 5.804, -3.42], [1.935, 7.738, -2.052], [-1.935, 3.869, -2.052], [-1.935, 7.738, -2.052], [-5.804, 3.869, -2.052], [1.935, 3.869, -2.052], [-3.869, 7.738, -0.684], [0.0, 0.0, -0.684], [0.0, 3.869, -0.684], [0.0, 7.738, -0.684], [-3.869, 3.869, -0.684], [-3.869, 9.673, 0.684], [0.0, 1.935, 0.684], [0.0, 5.804, 0.684], [-3.869, 1.935, 0.684], [-3.869, 5.804, 0.684], [-1.935, 5.804, 2.052], [-1.935, 9.673, 2.052], [-5.804, 5.804, 2.052], [1.935, 5.804, 2.052], [-1.935, 1.935, 2.052], [-1.935, 7.738, 3.42], [-5.804, 3.869, 3.42], [1.935, 3.869, 3.42], [1.935, 7.738, 3.42], [-1.935, 3.869, 3.42], [0.0, 3.869, 4.788], [0.0, 7.738, 4.788], [-3.869, 3.869, 4.788], [-3.869, 7.738, 4.788], [0.0, 0.0, 4.788], [0.0, 5.804, 6.148], [-3.882, 1.94, 6.155], [-3.876, 5.804, 6.166], [-3.863, 9.675, 6.165], [0.012, 1.931, 6.155], [-1.935, 1.937, 7.495], [-1.929, 5.814, 7.518], [1.93, 5.798, 7.517], [-5.806, 5.791, 7.553], [-1.933, 9.69, 7.552], [-1.898, 3.865, 8.858], [1.899, 7.748, 8.857], [-1.928, 7.74, 8.904], [1.928, 3.876, 8.902], [-5.803, 3.871, 8.957], [-3.87, 7.745, 10.255], [0.006, 7.754, 10.276], [-0.003, 3.868, 10.277], [3.789, 7.753, 10.254], [-3.787, 3.866, 10.254], [-3.922, 9.676, 11.613], [-3.822, 5.811, 11.612], [-0.001, 5.813, 11.657], [0.034, 9.682, 11.645], [-0.021, 1.943, 11.64], [-1.973, 10.353, 12.817], [-5.765, 5.137, 12.827], [1.904, 5.49, 13.007], [-1.912, 6.136, 13.008], [-1.927, 1.906, 13.104], [1.562, 3.261, 14.409], [-2.583, 4.089, 14.46], [-1.534, 8.354, 14.382], [2.588, 7.526, 14.48], [-4.606, 5.476, 15.583], [-3.133, 9.972, 15.618], [-4.14, 2.581, 15.738], [0.284, 1.275, 15.764], [2.039, 5.282, 15.825], [-2.068, 6.361, 15.843], [-0.544, 3.778, 15.866], [0.542, 7.81, 15.875], [-1.927, 1.92, 17.273], [-5.782, 3.869, 17.324], [-0.012, 5.777, 17.412], [-3.873, 7.788, 17.145], [-1.003, 3.808, 18.893], [-3.848, 2.89, 18.775], [-4.835, 5.873, 18.738], [0.004, 0.943, 18.772], [0.978, 7.754, 18.842], [-2.007, 6.808, 18.802], [-2.894, 9.672, 18.802], [1.98, 4.788, 18.841], [2.932, 6.798, 20.316], [-0.963, 8.731, 20.304], [0.945, 2.817, 20.326], [-2.944, 4.835, 20.282]]}}], "notes_on_the_results": {"notes": ["in cell 1 the two interfaces together are rich in the semiconductor's anions, as the search could choose among a face's endings and add atoms; a real contact with fewer to draw on could have another barrier", "the search could add or remove atoms at the chemical potentials given, as if from a reservoir, and the interface energy includes what that gained; had the two crystals been their only source, with pure elements left over, the same cells would give 1.24 J/m², or less if those elements reacted in turn"]}, "run_times": ["structure search with the learned potential PET-MAD (149 atoms): 378 s on 16 vCPUs (Intel Xeon).", "structure search with the learned potential PET-MAD (137 atoms): 755 s on 16 vCPUs (Intel Xeon).", "r²SCAN relaxation of a contact's cell in our DFT code (137 atoms): 61 s on 16 vCPUs (AMD EPYC).", "r²SCAN single point of a contact's cell in our DFT code (137 atoms): 88 s on 16 vCPUs (AMD EPYC).", "r²SCAN single point of the bulk semiconductor in our DFT code (2 atoms): 4 s on 16 vCPUs (AMD EPYC).", "r²SCAN single points of the bulk references in our DFT code, 5 runs (1 to 4 atoms): 4 to 12 s each on 8 vCPUs (AMD EPYC, Intel Xeon).", "r²SCAN single points of the bulk references in our DFT code (1 atoms): 5 s on 16 vCPUs (AMD EPYC)."]}